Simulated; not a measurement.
{"formula": "Tl2Ti4O9", "space_group": "C2/m", "property": "orbital make-up of the electronic states", "method": {"name": "r²SCAN, with Löwdin's projections of the states", "program": "our DFT code", "known_error": "In our tests on 61 crystals, our DFT code and VASP agreed within 0.05 eV on a centre and 1 point on a share nine times in ten, but another choice of orbitals often changes a share by 10 to 60% of itself, and typically moves a centre by 0.1 eV, or by 0.3 for an early metal's d and 0.7 for a metal's p."}, "notes": ["Our DFT code projects the states on free atoms' orbitals, made orthogonal by Löwdin's method, and our own script averages over energy, so counts and shares are approximate.", "A shell's centre is the mean energy of the middle 80% of its filled states, over all its element's atoms, and its marks are the means around their 10% and 90% points. Its count includes its share of the bonds, so a formally empty shell has one too.", "What a shell has below the lowest energy that is counted, as in the 2s bands of N, O and F, is left out, so its count can be short.", "Energies are from the valence-band top, and states are counted down to −12 eV, or −17 for Tl 6s. A shell may have gaps between its marks, so its centre is a mean and needn't be a level. Weight in a distant band can pull a mark far out, and the centre too.", "The shares of the highest filled and the lowest empty state are means over any states that are degenerate with them. Those within 0.3 eV can differ, since a flatter band nearby can outweigh that state.", "The rest of the states lies in shells that aren't named, such as most elements' outer s, or in no orbital, as between the atoms. Most metals' empty p shells aren't projected on, so their neighbours' counts and shares take in part of that weight.", "These states are calculated without spin–orbit coupling, which would split Tl 6p.", "The remaining notes are on the crystal's structure and ground state.", "In a wide-gap oxide of Ti, V, Nb, Ta, Mo or W, the gap in r²SCAN is typically 0 to 15% below the measured edge of absorption, by our tests."], "structure": {"cell": {"a": 19.281, "b": 3.764, "c": 12.091, "beta": 106.79}, "sites": [["Tl", "4i", 0.0108, 0, 0.3211], ["Tl", "4i", 0.0836, 0, 0.086], ["Ti", "4i", 0.2545, 0, 0.8326], ["Ti", "4i", 0.2961, 0, 0.6033], ["Ti", "4i", 0.3349, 0, 0.377], ["Ti", "4i", 0.371, 0, 0.1376], ["O", "4i", 0.156, 0, 0.8561], ["O", "4i", 0.1948, 0, 0.6418], ["O", "4i", 0.2314, 0, 0.4222], ["O", "4i", 0.2672, 0, 0.2006], ["O", "4i", 0.3152, 0, 0.9727], ["O", "4i", 0.3342, 0, 0.7575], ["O", "4i", 0.372, 0, 0.5376], ["O", "4i", 0.4092, 0, 0.3177], ["O", "4i", 0.4571, 0, 0.1236]], "relaxed_in": "r²SCAN", "starting_structure": "a measured one from the Crystallography Open Database"}, "values": {"filled_shells": {"Tl 6s": {"electrons_per_atom": 1.8, "centre_eV": -2.73, "lower_mark_eV": -5.0, "upper_mark_eV": -0.3}, "Tl 6p": {"electrons_per_atom": 0.6, "centre_eV": -2.79, "lower_mark_eV": -4.7, "upper_mark_eV": -0.9}, "Ti 3d": {"electrons_per_atom": 2.0, "centre_eV": -3.14, "lower_mark_eV": -4.7, "upper_mark_eV": -1.2}, "O 2p": {"electrons_per_atom": 4.9, "centre_eV": -2.38, "lower_mark_eV": -4.4, "upper_mark_eV": -0.7}}, "shares_within_0.3_eV_of_the_valence_band_top_percent": {"O 2p": 59, "Tl 6s": 31, "Ti 3d": 6, "Tl 6p": 2, "the rest": 2}, "shares_within_0.3_eV_of_the_conduction_band_bottom_percent": {"Ti 3d": 89, "O 2p": 7, "Tl 6p": 2, "the rest": 2}, "shares_of_the_highest_filled_state_percent": {"O 2p": 51, "Tl 6s": 42, "Ti 3d": 4, "Tl 6p": 2, "the rest": 1}, "shares_of_the_lowest_empty_state_percent": {"Ti 3d": 97, "O 2p": 2}}, "ground_state": {"method": "r²SCAN", "program": "our DFT code", "energy_above_hull_meV_per_atom": 1, "magnetic_order": "none"}, "run_times": {"this_property": ["Our DFT code, r²SCAN single point with density of states (30 atoms, 147 k-points, 1,125-point k-mesh for the density of states): 2.4 min on 16 vCPUs (AMD EPYC)."]}}